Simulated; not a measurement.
{"formula": "ZrRu2", "space_group": "P6_3/mmc", "property": "optical response and colour of a metal", "method": {"name": "r²SCAN", "program": "dft", "known_error": "In our tests on 21 metals, its reflectance near 633 nm missed the measured one by 4 percentage points in the median, but by 19 to 28 in copper, TiN and AuAl₂, and in an earlier test by 38 in VN."}, "notes": ["The spectrum is that of independent particles, without local fields or spin–orbit coupling. The free electrons' damping isn't calculated, but taken as 0.1 eV. The transitions between bands are smeared by 0.1 eV, and their lifetimes, which would smooth peaks and dips, are left out.", "A reflectance is a flat surface's at normal incidence, and the colour is that of its mirror reflection in daylight. They and ε are means over polarisations. The film is free-standing and has that mean ε, and the sunlight is AM1.5G. The sphere is far smaller than the wavelength, and a value for a range is a mean over photon energy.", "The lowest plasmon is taken as the first energy at which ε₁ rises through zero with an ε₂ under 2, or under 5 if that zero is sharp. The strongest peak of energy loss can lie far higher. Over 8 eV ε₁ often grazes zero, so the plasmon can be many eV wide, and another zero could have counted. Its energy hasn't been tested against measurement."], "caution": "The crystal's structure or ground state is in some doubt; see the notes after the results.", "values": {"unscreened_plasma_energy_of_free_electrons_eV": 2.96, "least_unscreened_plasma_energy_over_polarisations_eV": 2.67, "polarisation_of_plasmon_and_onset": "along c", "lowest_plasmon_eV": 10.11, "interband_onset_eV": null, "reflectance_percent": {"450 nm": 62, "550 nm": 66, "633 nm": 68, "650 nm": 68}, "permittivity_at_633_nm": {"ε1": -9.9, "ε2": 42}, "interband_ε2": {"0.5 eV": 105, "0.75 eV": 81, "1 eV": 74, "1.25 eV": 60, "1.5 eV": 50, "2 eV": 40, "3 eV": 24, "5 eV": 11}, "plasmonic_quality_−ε1/ε2_at_633_nm": 0.24, "colour_CIELAB": {"L*": 85, "a*": 1, "b*": 3, "C*": 3}, "sunlight_absorbed_by_an_opaque_piece_percent": 32, "daylight_through_a_10_nm_film_percent": 11, "width_of_hyperbolic_range_eV": 0.0, "absorption_of_a_small_sphere_in_water_um2_per_um3": {"400 to 700 nm": 8.9, "700 to 1350 nm": 2.6}, "mean_interband_ε2_from_800_to_2500_nm": 71}, "structure": {"cell": {"a": 5.141, "c": 8.575}, "sites": [["Zr", "4f", "1/3", "2/3", 0.0677], ["Ru", "2a", 0, 0, 0], ["Ru", "6h", 0.8284, 0.6568, 0.25]], "relaxed_in": "r²SCAN", "starting_structure": "a measured one from the Crystallography Open Database"}, "ground_state": {"method": "r²SCAN", "program": "dft", "energy_above_hull_meV_per_atom": 80, "magnetic_order": "none"}, "notes_on_the_results": {"notes": ["The free electrons' plasma energy is 2.96 eV (2.7 across c and 3.5 along c). The plasmon is given for light polarised along c, where the crystal conducts best. That polarisation's ε₁ first rises through zero at 0.68 eV, but with an ε₂ of 77 that is too damped to count as a plasmon. The lowest zero that is sharp, or has little loss, is the plasmon at 10.11 eV.", "For light polarised along c, the ε₂ of the transitions between bands is already over 1 at 0.3 eV, the lowest energy that is looked at, so no onset is given. A clear window, in which it stays under 1 just above the plasmon, is looked for only where the plasmon lies under 5 eV.", "At 633 nm, depending on the polarisation, it reflects 70% across c and 65% along c, a contrast of 6 points by the unrounded values.", "The absorption of a small sphere of it in water has no strong, clear peak between 0.5 and 5 eV, but rises to 45 μm² per μm³ by 5 eV. The sphere's plasmon needs ε₁ near −3.5 and a small ε₂.", "From 0.93 eV to 1.68 eV, ε₁ is negative for one polarisation and positive for another, and that is the widest of several such stretches. But to count as hyperbolic it has to be larger in size than ε₂ in both, and no such range is 0.05 eV wide. Within that stretch it comes nearest at 1.10 eV, where ε is 9.9 + 71i across c and −9.0 + 66i along c.", "The remaining notes are on the crystal's structure and ground state.", "Learned potentials relaxed some other structures of this formula and put them higher, and DFT didn't calculate them, so one may still be lower."]}, "run_times": {"this_property": ["r²SCAN single point with independent-particle optics (12 atoms, 405 k-points, 119 empty bands): 21 min on 4 vCPUs (AMD EPYC)."]}}